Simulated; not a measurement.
{"formula": "Tl6SI4", "space_group": "P4/mnc", "property": "relaxed structure and ground state", "method": {"name": "RPBE", "program": "dft", "in_general": "The crystal is relaxed with density functional theory in a plane-wave PAW code, using RPBE, a GGA functional, with spin. DFT starts from a learned potential's guess (PET-MAD or PET-OMat) where that lies near the starting structure, and from the starting structure too where the guess goes far. A few collinear magnetic orders are tried wherever a moment survives, and the relaxation keeps the starting symmetry unless such an order lowers it. All this is at 0 K, for perfectly ordered crystals, without zero-point energy, spin–orbit coupling, a Hubbard U or long-range dispersion forces.", "caveats": ["Spin–orbit coupling, which is left out, may narrow this gap. In our tests on 202 insulators with thallium, pooled over methods from PBE and r²SCAN to hybrids and G₀W₀, it took 0.15 eV off the gap in the median, and up to 1.0."]}, "structure": {"cell": {"a": 10.271, "c": 10.399}, "sites": [["Tl", "4e", 0, 0, 0.2874], ["Tl", "8h", 0.0551, 0.289, 0], ["S", "2a", 0, 0, 0], ["I", "8g", 0.21, 0.71, 0.25]], "relaxed_in": "RPBE", "starting_structure": "a measured one from the Crystallography Open Database", "before_relaxation": {"space_group": "P4/mnc", "cell": {"a": 9.176, "c": 9.588}, "sites": [["Tl", "4e", 0, 0, 0.2984], ["Tl", "8h", 0.1076, 0.3101, 0], ["S", "2a", 0, 0, 0], ["I", "8g", 0.1623, 0.6623, 0.25]]}}, "values": {"volume_Å3_per_atom": 49.87, "density_g_per_cm3": 5.35, "formation_energy_eV_per_atom": -0.654, "band_gap_eV": 2.24, "least_direct_gap_eV": 2.24, "magnetic_order": "none"}, "measured": ["Measured at an unlisted temperature: a = 9.176 Å and c = 9.588 Å (Nguyen et al., Chemistry of Materials, 2013; COD 4001792). The relaxed volume is 35.9% larger. In the measured cell, the relaxed fractional coordinates put the farthest atom 0.62 Å from its measured place. One Tl atom's 4 nearest I in the measured crystal lie at a mean of 3.46 Å, and in the relaxed one the same atoms lie at a mean of 3.70 Å. One Tl atom's nearest S in the measured crystal lies at 2.86 Å, and in the relaxed one those two lie 2.99 Å apart. Either the calculation or the measurement may be at fault, since published coordinates are often much less sure than the cell."], "notes_on_the_results": {"notes": ["Relaxed Tl₆SI₄: space group P4/mnc, 22 atoms in the primitive cell, 49.87 Å³ per atom, 5.35 g/cm³", "Neighbours: Tl1 has 1 S at 2.99 Å and 4 I at 3.70 Å. Tl2 has 1 S at 3.02 Å and 4 I (2 at 3.64 and 2 at 3.77 Å). S has 6 Tl (2 at 2.99 and 4 at 3.02 Å). I has 6 Tl (2 at 3.64, 2 at 3.70 and 2 at 3.77 Å).", "DFT ends in this structure from a learned potential's guess, which lay near the starting structure.", "Formation energy: −0.654 eV per atom, from hcp Tl (space group P6_3/mmc), orthorhombic S₈ (space group Fddd) and solid I₂ (space group Cmce).", "Magnetism: no moments survive from a start with parallel spins.", "Band gap (RPBE): 2.24 eV, direct, at Γ. Spin–orbit coupling, which is left out, may narrow this gap. In our tests on 202 insulators with thallium, pooled over methods from PBE and r²SCAN to hybrids and G₀W₀, it took 0.15 eV off the gap in the median, and up to 1.0."]}, "run_times": {"this_calculation": ["RPBE single point (22 atoms, 3×3×3 k-mesh, spin-polarised): 22 s on 4 vCPUs (AMD EPYC).", "RPBE relaxation, 3 runs (22 atoms): from 6 s (3×3×3 k-mesh, 2 steps) to 30 s (3×3×3 k-mesh, 10 steps) on 16 vCPUs, summing to 43 s.", "RPBE single point with band energies (22 atoms, 3×3×3 k-mesh, bands at 30 k-points): 15 s on 16 vCPUs (AMD EPYC).", "RPBE single point with band energies (22 atoms, 3×3×3 k-mesh, bands at 3 k-points): 12 s on 4 vCPUs (AMD EPYC).", "Together these used 18 vCPU-minutes."]}}